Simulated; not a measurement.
{"formula": "Ca5LaAg6", "space_group": "Cmmm", "property": "plasma frequency and Fermi velocity", "method": {"name": "r²SCAN", "program": "The DFT code and BoltzTraP2 26.3.1", "known_error": "In our tests on 28 metals, its plasma frequencies missed the measured ones by 13% in the median and were mostly too high, most of all in the magnets Fe and FeSn, at 1.7 and 2.6 times the measured."}, "notes": ["BoltzTraP2 interpolated the bands from 2169 irreducible k-points. The sums over the Fermi surface are at 300 K, without spin–orbit coupling. The plasma frequency is Drude's, unscreened. All electrons are taken to have one mean free path λ, which isn't calculated. Correlations that make electrons heavier are left out."], "values": {"plasma_frequency_eV": 4.15, "rms_fermi_velocity_1e5_m_per_s": 4.77, "resistivity_times_mean_free_path_1e-16_ohm_m2": 14.8, "lowest_plasma_frequency_eV": 3.92, "highest_plasma_frequency_eV": 4.4, "resistivity_times_mean_free_path_along_best_axis_1e-16_ohm_m2": 12.9, "resistivity_times_mean_free_path_along_worst_axis_1e-16_ohm_m2": 16.7}, "structure": {"cell": {"a": 5.264, "b": 15.706, "c": 7.392}, "sites": [["Ca", "2a", 0, 0, 0], ["Ca", "4i", 0, 0.3351, 0], ["Ca", "4j", 0, 0.3306, 0.5], ["La", "2d", 0, 0, 0.5], ["Ag", "4l", 0, 0.5, 0.2538], ["Ag", "8n", 0, 0.1665, 0.2451]], "relaxed_in": "r²SCAN", "starting_structure": "a calculated one from the Alexandria database"}, "ground_state": {"method": "r²SCAN", "program": "dft", "energy_above_hull_meV_per_atom": 25, "magnetic_order": "none"}, "notes_on_the_results": {"notes": ["The plasma frequency is 4.40 eV along c, 4.11 along a and 3.92 along b, with a root mean square of 4.15. On their own k-mesh, these sums have 0.74 states per eV and atom at the Fermi level.", "The resistivity times λ is 12.9 × 10⁻¹⁶ Ω m² along c, 15.3 along a and 16.7 along b, with a harmonic mean of 14.8."]}, "run_times": {"this_property": ["r²SCAN single point with band energies, 11 runs (12 atoms, 144 k-points): from 15 s (bands at 60 k-points) to 37 s (bands at 723 k-points) on 16 vCPUs (AMD EPYC), summing to 5.1 min.", "BoltzTraP2, band interpolation and Boltzmann transport, 5 runs (12 atoms, 7 bands): from 4 s (60 irreducible k-points) to 36 s (2,169 irreducible k-points) on 4 vCPUs (AMD EPYC), summing to 63 s.", "Together these used 86 vCPU-minutes."]}}